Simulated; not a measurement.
{"material": "amorphous Sb₂₄Se₇₆", "nominal_atomic_percent": {"Sb": 24.0, "Se": 76.0}, "how_its_cells_were_made": "A learned potential (a NEP) cooled 6 melts of about 100 atoms (starting temperature 1200 K) at 0.7 K/ps, under 0.3 GPa, and another, PET-MAD, annealed them. VASP, in r²SCAN+rVV10 without spin, then relaxed each glass's atoms and volume at 0 K. The melts were cooled under a load, which was chosen to bring six trial glasses near their measured densities. So fast a quench leaves more disorder than a real glass has, and the composition may really crystallise or unmix.", "cell": "Number 2 of 5. One cell's values scatter about the glass's.", "atoms_in_the_cell": {"Sb": 24, "Se": 76}, "structure": {"method": "A learned potential's quench, last relaxed in r²SCAN+rVV10 by our DFT code.", "cubic_cell_side_angstrom": 14.585, "positions_angstrom": {"Sb": [[11.06, 10.93, 1.56], [3.17, 0.75, 10.18], [1.72, 12.21, 7.25], [5.04, 11.72, 4.12], [1.36, 10.12, 14.49], [12.87, 13.36, 5.43], [5.43, 7.56, 1.59], [2.71, 6.16, 4.04], [0.07, 6.91, 12.38], [1.59, 2.56, 1.39], [11.38, 4.16, 9.77], [4.54, 4.6, 13.98], [6.95, 11.19, 0.68], [2.08, 14.53, 4.16], [8.9, 9.85, 4.26], [10.94, 6.16, 4.05], [9.91, 0.88, 14.48], [1.54, 9.54, 9.96], [8.74, 4.96, 12.39], [8.69, 5.77, 7.71], [0.88, 12.71, 11.5], [7.42, 14.42, 6.63], [14.23, 1.0, 8.42], [5.26, 1.53, 1.61]], "Se": [[6.5, 12.3, 11.37], [13.38, 12.04, 0.96], [13.58, 10.7, 13.52], [14.05, 12.79, 8.34], [9.69, 10.3, 11.82], [9.11, 1.41, 12.01], [0.58, 0.27, 2.09], [6.37, 9.64, 6.92], [5.6, 3.54, 11.82], [4.8, 10.64, 8.37], [4.41, 8.04, 4.79], [4.61, 5.96, 7.81], [8.78, 6.53, 14.57], [2.33, 6.32, 7.28], [3.35, 1.6, 14.33], [1.23, 9.66, 7.37], [10.04, 12.53, 11.69], [5.49, 13.52, 13.16], [5.82, 6.92, 13.67], [8.31, 10.47, 7.98], [4.76, 2.58, 6.26], [0.92, 0.78, 11.52], [5.62, 6.23, 5.68], [9.85, 12.9, 14.08], [14.35, 3.86, 8.43], [10.89, 6.87, 8.8], [12.07, 8.2, 0.16], [4.28, 5.27, 10.85], [8.68, 7.3, 11.2], [6.33, 3.86, 1.13], [11.19, 1.37, 10.77], [0.96, 4.43, 12.33], [8.32, 9.2, 1.76], [12.77, 3.31, 2.65], [12.39, 6.69, 6.95], [8.75, 7.31, 4.88], [2.18, 1.05, 7.81], [4.63, 10.01, 1.13], [0.07, 8.83, 2.94], [10.16, 13.19, 2.75], [3.53, 13.13, 2.54], [9.05, 12.34, 6.76], [5.72, 2.68, 8.38], [11.47, 9.84, 3.94], [7.12, 1.06, 3.94], [3.31, 2.62, 3.32], [0.05, 7.38, 9.86], [11.68, 4.6, 6.11], [1.09, 4.41, 6.6], [7.29, 7.28, 9.32], [14.19, 7.56, 0.98], [6.76, 0.84, 13.87], [6.65, 3.13, 4.9], [10.77, 2.44, 3.53], [8.83, 3.8, 9.47], [10.79, 0.08, 8.78], [7.17, 10.19, 11.99], [7.1, 12.7, 2.86], [12.35, 3.39, 0.32], [0.55, 12.25, 4.65], [5.03, 13.26, 6.21], [12.38, 14.13, 2.92], [3.03, 12.67, 10.0], [13.72, 1.19, 5.84], [2.19, 4.27, 10.34], [11.37, 4.96, 12.2], [0.28, 7.11, 4.49], [2.26, 8.32, 12.72], [10.87, 6.29, 1.04], [2.87, 6.78, 1.51], [9.94, 1.24, 7.0], [4.14, 9.06, 10.01], [2.38, 12.33, 13.59], [12.51, 1.16, 14.13], [6.33, 0.45, 9.01], [9.32, 4.28, 3.15]]}}, "density": {"method": "The volume that VASP's r²SCAN+rVV10 gave after the learned potential's quench.", "known_error": "It was about 4% under the measured density in 32 chalcogenide glasses and films.", "g_per_cm3": 4.78}, "thermal_conductivity": {"method": "Calculated by the harmonic theory of Allen and Feldman, in r²SCAN+rVV10 without spin, by our plane-wave PAW DFT code. That relaxed the cell's atoms again at its volume, to 0.003 eV/Å, and found its force constants by perturbation theory, at 300 eV and Γ. They were interpolated to 4×4×4 wavevectors. The long-ranged forces of the Born charges are left out in this cell, where the filled and empty levels at that k-point, which may be a defect's, lie within 0.5 eV, and the levels there are smeared by 0.05 eV. A mode's diffusivity sums its couplings to the others by the heat flux, and we gave that sum's delta function a Gaussian's standard deviation of 0.33 meV, which is four spacings of the lower half of the modes. The modes have Bose–Einstein statistics, and the structure is frozen at every temperature. Anharmonicity, the long free paths of sound waves, any electrons' heat and a film's interfaces are left out.", "known_error": "It usually reads low, and it failed its check on changes. For about 35 chalcogenide glasses and films at room temperature, it gave a median of about 0.75 of the measured value, and 0.6 to 1.15 for eight in ten. Most bulk selenides read about 0.7, as did Ge₂Sb₂Te₅, the best-measured film, while one laboratory's films and two Te-rich glasses mostly read high. It followed the changes among bulk Ge–Ga–Se glasses, but among like tellurides it did worse than assuming none. Other temperatures are unchecked, and many such glasses soften or crystallise below 600 K.", "at_300_k_w_per_m_k": 0.14, "along_x_y_and_z_at_300_k_w_per_m_k": [0.125, 0.138, 0.157], "by_temperature_w_per_m_k": {"100 K": 0.129, "150 K": 0.136, "200 K": 0.138, "250 K": 0.139, "300 K": 0.14, "400 K": 0.141, "500 K": 0.141, "600 K": 0.141}}, "notes_on_the_results": {"remarks": ["One melt gave no relaxation. The relaxation stalled."]}, "run_times": ["r²SCAN+rVV10 relaxation, perturbation theory and Allen–Feldman sums in our DFT code (100 atoms): 1,050 s on 16 vCPUs (AMD EPYC)."]}